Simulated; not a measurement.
{"formula": "Au2ZnGa2", "space_group": "P6_3/mmc", "property": "Mössbauer parameters", "of": {"nucleus": "197Au"}, "method": {"name": "r²SCAN", "program": "dft", "known_error": "Those of linear gold(I) were 11 to 38% too small, and those of square-planar gold(III) up to 1.9 mm/s off, most of all where the measured one is near zero."}, "notes": ["Spin–orbit coupling is left out, which can move the gradients at and beside Au. In our tests it moved some heavy elements' by next to nothing, and Bi's in Bi₂Se₃ by over half.", "The line was fitted to shifts from −1.47 to +2.45 mm/s, so one outside that range may be further off."], "structure": {"cell": {"a": 4.035, "c": 13.169}, "sites": [["Au", "4f", "1/3", "2/3", 0.1445], ["Zn", "2b", 0, 0, 0.25], ["Ga", "4f", "1/3", "2/3", 0.5601]], "relaxed_in": "r²SCAN", "starting_structure": "a calculated one, made by putting other elements into a structure from the Materials Project or the Crystallography Open Database and relaxing it with the learned potential PET-OMat"}, "values": {"sites": {"Au": {"isomer_shift_mm_per_s": null, "quadrupole_splitting_mm_per_s": -2.51, "Vzz_1e21_V_per_m2": -23.6, "asymmetry": 0, "Vzz_axis": "along c (along its bonds to Au and Ga)"}}}, "ground_state": {"method": "r²SCAN", "program": "dft", "energy_above_hull_meV_per_atom": 37, "magnetic_order": "none"}, "notes_on_the_results": {"notes": ["The parameters are for atoms at rest. Velocities are for the γ ray of 77.3 keV. The splitting has the sign of eQVzz, for the ground level's tabulated quadrupole moment Q of +547 mb (Stone, IAEA, INDC(NDS)-0833, 2021).", "At Au the isomer shift comes out as +3.94 mm/s.", "By Löwdin's projections in the DFT code, Au's d orbitals hold 9.62 electrons, and dxy + dx²−y² − (dxz + dyz)/2 − dz² is +0.03, with z along the axis of Vzz. These counts move charge from anions to cations, so they compare only between sites with like neighbours, and to about 0.03 electron. A positive imbalance makes Vzz more positive, but uneven p orbitals, which aren't counted, often outweigh it.", "The isomer shift is against a source in Pt, from the density at the nucleus by a straight line that is fitted to the measured shifts of 12 sites. It misses those by nearly a fifth of their range, so the shift isn't given as a value."]}, "run_times": {"this_property": ["r²SCAN single point with electric field gradients (10 atoms, 2,800 k-points): 85 s on 4 vCPUs (Intel Xeon).", "r²SCAN single point with electric field gradients on a coarser k-mesh as a check (10 atoms, 1,280 k-points): 52 s on 4 vCPUs (Intel Xeon).", "r²SCAN single point (10 atoms, 576 k-points): 28 s on 4 vCPUs (AMD EPYC).", "Together these used 11 vCPU-minutes."]}}